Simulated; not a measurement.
{"formula": "Ca2AgBiS4", "space_group": "Fmm2", "property": "doping limits", "method": {"name": "r²SCAN supercells of the charged native defects, at one k-point, corrected for their size, and set against HSE06's band edges", "program": "VASP 6.6.1, with our DFT code for the band edges and the permittivity, and pydefect 0.10.1 for the correction", "known_error": "Where two crystals' limits differed by 0.75 eV or more, the one with the lower value had reached the higher measured carrier density in 26 of 26 p-type pairs, mostly against three oxides, and 36 of 47 n-type ones, and in wide gaps the limits can be too hopeful by 0.7 eV or more."}, "notes": ["The limits are from vacancies of Ag, Ca, Bi and S; interstitial Ag, Ca, Bi and S; the antisites S on Ag, S on Ca, S on Bi, Ag on S, Ca on S, Ca on Ag, Bi on Ag, Bi on Ca, Ag on Ca, Ag on Bi, Ca on Bi and Bi on S. Net charges are in brackets, with any spin. With its electrons paired, each is taken at its usual charges, or, if it has none, at growing charges of both signs, up to one that is too great for it, and beyond 4 only as far as its ions' full charges lead. Unpaired electrons are tried where one of those states has a level for them. A listed state needn't be the defect's stable one anywhere in the gap, and at a high charge may include carriers that the host traps beside it. The supercell has 48 atoms, and its images lie 10.6 Å apart. There, at one mean-value k-point, away from Γ, VASP relaxed 87 defect structures with PBEsol, and then, with r²SCAN, each defect's best at each charge that it held. A relaxation stops, often at its first step in the second functional, once it is predicted to gain under 4 meV more in the first or 8 meV in the second, and that gain is counted. One that runs out of steps may have up to 50 meV left. The size correction (after Kumagai and Oba) uses a static permittivity of 26 to 71 by axis.", "A limit is the Fermi level at which the first of these native defects costs nothing, and says nothing of whether a dopant dissolves or is shallow.", "The remaining notes are on the crystal's structure and ground state.", "The ground state's two gaps alone don't show whether spin–orbit coupling has inverted the bands.", "r²SCAN puts Cu's and Ag's filled d levels too high, so such a compound's gap is typically 0.6 to 1.1 eV too narrow, and can close.", "With spin–orbit coupling a gap in r²SCAN is usually too narrow, unless the bands are inverted, so it needn't be nearer the real one than the gap without."], "caution": "Some of these results are doubtful; see the notes after them.", "structure": {"cell": {"a": 8.003, "b": 11.466, "c": 8.03}, "sites": [["Ag", "4a", 0, 0, 0], ["Ca", "8b", 0.25, 0.25, 0.2178], ["Bi", "4a", 0, 0, 0.4846], ["S", "8c", 0, 0.2459, 0.4687], ["S", "8d", 0.2394, 0, 0.7117]], "relaxed_in": "r²SCAN", "starting_structure": "a calculated one from the Alexandria database"}, "values": {"host_band_gap_eV": 1.31, "p_type_limit_above_valence_band_eV": 0.55, "n_type_limit_below_conduction_band_eV": null, "growth_for_these_limits": "the best for each doping"}, "ground_state": {"method": "r²SCAN", "program": "our DFT code", "energy_above_hull_meV_per_atom": 13, "magnetic_order": "none"}, "notes_on_the_results": {"notes": ["Aligned by the mean electrostatic potential, HSE06's valence-band top lies 0.35 eV below r²SCAN's, and its conduction-band bottom 0.05 eV above r²SCAN's, whose gap is 0.91 eV with the supercell's settings. These values leave out spin–orbit coupling, which narrows the ground state's gap by 0.68 eV. The chemical potentials are bounded by the crystal's competing phases, calculated in our DFT code with r²SCAN at 0 K. Any lower form of its own formula is ignored. These energies put the crystal 13 meV per atom above its competing phases of other formulas, which is within the functional's error, so it is taken as level with them, which narrows the chemical potentials' range or fixes them.", "p-type limit: 0.55 eV, counted from the valence-band top into the gap. With the Fermi level there, Ca on Ag (+) costs nothing. This is with chemical potentials, counted from the elements at 0 K, of −0.17 eV for Ag, −4.89 eV for Ca, −1.04 eV for Bi and −0.04 eV for S, in equilibrium with solid CaS from the Materials Project, solid AgBiS₂ from our own calculations, solid AgS₂ (structure by analogy) and solid Ag₂S from the Materials Project. The limit depends on how stable solid AgS₂ really is, for which only a predicted structure was used.", "In that growth, with the Fermi level at the valence-band top, the formation energies, in the order in which the donors would pin it, are −0.55 eV for Ca on Ag (+), −0.37 eV for Bi on Ca (+), −0.11 eV for Bi on Ag (2+), 1.14 eV for S on Ag (3+), 0.39 eV for interstitial Ag (+), 0.94 eV for the S vacancy (2+), 0.99 eV for S on Ag (2+, spin 1/2), 1.20 eV for interstitial Ca (2+), 1.38 eV for S on Ca (2+), 0.85 eV for Bi on Ag (+, spin 1/2), 0.87 eV for S on Ag (+), 1.04 eV for S on Bi (+), 3.26 eV for Ag on S (3+), 4.41 eV for Ca on S (4+), 4.74 eV for Ca on S (3+, spin 1/2), 1.59 eV for the S vacancy (+, spin 1/2), 1.69 eV for S on Ca (+, spin 1/2), 3.69 eV for Ca on S (2+), 2.00 eV for Ag on S (+) and 4.88 eV for Ca on S (+, spin 1/2). Where a defect costs more at a greater charge, by these energies it never takes that charge with the Fermi level in the gap. For interstitial Bi (5+), interstitial Bi (3+), a lower form of Ag on S (3+), Ag on S (2+), a lower form of Ca on S (4+) and Bi on Ag (4+) there is only a rough estimate from PBEsol, by which each would pin the Fermi level later. Ca on Ag (+) has 6 S at 2.80 to 2.93 Å, where Ag had 6 S at 2.69 to 3.01 Å, and lies 0.5 Å off the site.", "n-type limit: not settled, since a calculation gave no energy for the Ag vacancy (−), which might pin first. The structures that did settle put it at 0.59 eV or more, counted from the conduction-band bottom into the gap. With the Fermi level at that value, Ag on Bi (2−) costs nothing. This is with chemical potentials, counted from the elements at 0 K, of 0.00 eV for Ag, −4.53 eV for Ca, −0.49 eV for Bi and −0.39 eV for S, in equilibrium with elemental Ag, solid CaS from the Materials Project, solid AgBiS₂ from our own calculations and solid AgBi₃S₅ from the Materials Project. The limit depends on how stable solid AgBiS₂ really is, for which only a predicted structure was used.", "In that growth, with the Fermi level at the conduction-band bottom, the formation energies, in the order in which the acceptors would pin it, are −1.19 eV for Ag on Bi (2−), −0.44 eV for Ag on Ca (−), −1.29 eV for the Bi vacancy (3−), −0.76 eV for the Ca vacancy (2−), −0.36 eV for Ca on Bi (−), 0.45 eV for S on Ca (2−), 0.85 eV for S on Ca (3−, spin 1/2), 1.48 eV for S on Ca (4−), 1.08 eV for interstitial S (2−), 3.23 eV for Ag on S (3−), 2.58 eV for Ag on S (2−, spin 1/2), 1.30 eV for S on Ca (−, spin 1/2), 1.60 eV for interstitial S (−, spin 1/2), 3.29 eV for the S vacancy (2−), 1.95 eV for Ag on S (−), 2.76 eV for Bi on S (−) and 3.03 eV for the S vacancy (−, spin 1/2). Where a defect costs more at a greater charge, by these energies it never takes that charge with the Fermi level in the gap. For a lower form of the S vacancy (2−), a lower form of interstitial S (2−), a lower form of S on Ca (4−), Ca on S (2−) and Ca on S (4−) there is only a rough estimate from PBEsol, by which each would pin the Fermi level later. Ag on Bi (2−) has 6 S at 2.66 to 3.18 Å and 1 Ag at 2.99 Å, where Bi had 6 S at 2.65 to 3.02 Å, and one Ag atom has moved 0.7 Å towards the defect's site.", "S on Ca (4+), S on Ca (3+), Bi on Ca (3+), Bi on Ca (2+) and Ag on Bi (−) are left out, since each doesn't hold that charge here, and takes electrons from the valence band or from distant atoms. Whether a defect holds a charge was tested only in PBEsol or r²SCAN, so a state that is left out might be held with the Fermi level between r²SCAN's band edge and HSE06's. A hole or an electron in a wide orbital that is made of a band's own states is taken to move with that band's edge from r²SCAN to HSE06. The formation energies above include that change, which is 0.69 eV for Ag on S (3+)."]}, "run_times": {"this_property": ["Our DFT code, r²SCAN single point (8 atoms, 4×4×4 k-mesh): 14 s on 4 vCPUs (AMD EPYC).", "Our DFT code, HSE06 single point with band energies (8 atoms, 75 k-points, bands at 7 k-points): 79 s on 16 vCPUs (AMD EPYC).", "Our DFT code, HSE06 single point (8 atoms, 75 k-points): 37 s on 16 vCPUs (AMD EPYC).", "Our DFT code, r²SCAN single point with band energies (8 atoms, 5×5×5 k-mesh, bands at 4 k-points): 10 s on 4 vCPUs (AMD EPYC).", "Our DFT code, r²SCAN DFPT Γ-point phonons, permittivity and Born charges with their ground state (8 atoms, 128 k-points, 9×9×9 k-mesh for the density and further k-points of its own for the field's response): 2.1 min on 16 vCPUs (AMD EPYC).", "Our DFT code, r²SCAN DFPT Γ-point phonons with their ground state (8 atoms, 432 k-points): 50 s on 16 vCPUs (AMD EPYC).", "pydefect, finite-size charge corrections, 126 runs: 2 to 3 s each on 4 vCPUs, summing to 4.8 min.", "Its runs, timed or not, include those on the perfect crystal, and any on an element, but not those behind its hull of competing phases."]}}